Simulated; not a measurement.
{"formula": "Sr3CdF8", "space_group": "I4/mmm", "property": "refractive index and optical absorption", "method": {"name": "r²SCAN by independent particles, moved to HSE06's gap, without excitons, local fields, phonons or spin–orbit coupling", "program": "dft", "known_error": "In our tests on 54 crystals with direct gaps over 1.2 eV, it missed the refractive index measured below the gap by 3% on average, while Abbe numbers were about a quarter too high, and absorption near the edge was often only half the measured."}, "notes": ["The onsets rest on HSE06's gap, which is too narrow in such halides, and leave out excitons, which lower a real edge and so take back part of that error. In our tests on five, that gap lay from 1.5 eV under the measured edge of absorption to 0.3 above it.", "The remaining notes are on the crystal's structure and ground state.", "The gap of a halide in r²SCAN is typically 25 to 35% too narrow, by our tests."], "structure": {"cell": {"a": 5.693, "c": 11.364}, "sites": [["Sr", "2a", 0, 0, 0], ["Sr", "4d", 0, 0.5, 0.25], ["Cd", "2b", 0, 0, 0.5], ["F", "16m", 0.2419, 0.2419, 0.3785]], "relaxed_in": "r²SCAN", "starting_structure": "a calculated one from the Alexandria database"}, "values": {"refractive_index_at_long_wavelengths": 1.49, "electronic_permittivity": 2.22, "refractive_index_at_589_nm": 1.5, "birefringence_at_long_wavelengths": 0.0, "birefringence_at_589_nm": 0.0, "abbe_number": 92, "onset_of_direct_absorption_at_1_per_μm_eV": 7.64, "onset_above_band_gap_eV": 0.34, "onset_of_direct_absorption_at_10_per_μm_eV": 8.08, "direct_absorption_at_589_nm_per_μm": 0, "efficiency_of_an_ideal_solar_cell_0.5_μm_thick_by_direct_absorption_percent": 0.0}, "ground_state": {"method": "r²SCAN", "program": "dft", "energy_above_hull_meV_per_atom": 17, "magnetic_order": "none"}, "notes_on_the_results": {"notes": ["Every transition is moved up by 1.42 eV, which makes the least direct gap 7.37 eV, as in HSE06. The band gap in HSE06 is 7.30 eV, and without phonons nothing is absorbed between the two.", "The transition across r²SCAN's least direct gap, at Γ, is forbidden or nearly so: its Kane energy 2|p|²/m is under 0.01 eV. The first transition at that point whose mean Kane energy is 1 eV or more lies 0.28 eV higher.", "The polarisations' onsets lie close together: their spread, from where one reaches 1 per μm to where all do, is 0.01 eV.", "Up to 14 eV, the mean ε₂, smoothed by 0.1 eV, has peaks of 0.91 at 9.1 eV, 1.0 at 10.5 eV, 1.2 at 11.9 eV and 2.8 at 13.0 eV."]}, "run_times": {"this_property": ["HSE06 single point with band energies (12 atoms, 32 k-points, bands at 4 k-points): 18 s on 16 vCPUs (Intel Xeon).", "r²SCAN single point with independent-particle optics (12 atoms, 5×5×5 k-mesh, 110 bands, k·p interpolation between the k-points): 54 s on 4 vCPUs (Intel Xeon).", "r²SCAN single point with independent-particle optics (12 atoms, 5×5×5 k-mesh, 1 k-point for the optics, 42 empty bands): 17 s on 4 vCPUs (Intel Xeon).", "Together these used 9.5 vCPU-minutes."]}}